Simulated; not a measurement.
{"formula": "Ta3Fe8Al", "space_group": "P3m1", "property": "electric field gradients and quadrupole couplings", "method": {"name": "r²SCAN", "program": "dft", "known_error": "In our tests on 74 crystals, none a known magnet or with a U, 83 quadrupole couplings lay typically 10% from the measured ones, but small ones can be far off, and in four salts with nearly degenerate d orbitals Fe's Mössbauer splittings were mostly 1.6 to 3 times too large."}, "notes": ["The gradients are for atoms at rest. Vzz is the tensor's principal value of largest size. A coupling is the size of eQVzz/h, for the isotope's tabulated quadrupole moment Q (Stone, IAEA, INDC(NDS)-0833, 2021). A site's number counts its element's sites in the structure's order.", "Spin–orbit coupling is left out, which can move the gradients at and beside Ta. In our tests it moved some heavy elements' by next to nothing, and Bi's in Bi₂Se₃ by over half.", "The gradients are those of the magnetic state, whose order, uneven filling of the orbitals or slight distortion can give a site a gradient or an asymmetry that the structure's symmetry forbids. Where it makes a site's atoms differ, the largest is given. An NQR line leaves out the hyperfine field of that order, which would split it.", "The remaining notes are on the crystal's structure and ground state.", "r²SCAN puts the magnetic metals Cr, Fe and Co too low in energy beside many of their compounds, so one that has been made can seem unstable, most of all where that element is among its competing phases.", "r²SCAN can give a metal moments that are too large, or that the real one lacks, and can choose the wrong order."], "values": {"sites": {"Ta1": {"Vzz_1e21_V_per_m2": -7.84, "asymmetry": 0.0, "isotope": "181Ta", "quadrupole_coupling_size_MHz": 601, "highest_NQR_line_MHz": 129}, "Ta2": {"Vzz_1e21_V_per_m2": -1.19, "asymmetry": 0.0, "isotope": "181Ta", "quadrupole_coupling_size_MHz": 91.3, "highest_NQR_line_MHz": 19.6}, "Ta3": {"Vzz_1e21_V_per_m2": 6.7, "asymmetry": 0.0, "isotope": "181Ta", "quadrupole_coupling_size_MHz": 513, "highest_NQR_line_MHz": 110}, "Fe1": {"Vzz_1e21_V_per_m2": -5.79, "asymmetry": 0.0}, "Fe2": {"Vzz_1e21_V_per_m2": -7.62, "asymmetry": 0.0}, "Fe3": {"Vzz_1e21_V_per_m2": -4.68, "asymmetry": 0.06}, "Fe4": {"Vzz_1e21_V_per_m2": -5.79, "asymmetry": 0.57}, "Al": {"Vzz_1e21_V_per_m2": -0.04, "asymmetry": 0.0, "Vzz_axis": "along c (towards a neighbouring Ta)", "isotope": "27Al", "quadrupole_coupling_size_MHz": 0.159, "highest_NQR_line_MHz": 0.048}}}, "structure": {"cell": {"a": 4.827, "c": 7.845}, "sites": [["Ta", "1a", 0, 0, 0], ["Ta", "1a", 0, 0, 0.3819], ["Ta", "1b", "1/3", "2/3", 0.5089], ["Fe", "1c", "2/3", "1/3", 0.441], ["Fe", "1c", "2/3", "1/3", 0.9419], ["Fe", "3d", 0.4968, 0.5032, 0.1919], ["Fe", "3d", 0.8351, 0.1649, 0.6928], ["Al", "1b", "1/3", "2/3", 0.8835]], "relaxed_in": "r²SCAN", "starting_structure": "a calculated one from the Materials Project"}, "ground_state": {"method": "r²SCAN", "program": "dft", "energy_above_hull_meV_per_atom": 34, "magnetic_order": "ferrimagnetic"}, "notes_on_the_results": {"notes": ["By Löwdin's projections, Al's p orbital along the axis of Vzz holds 0.92 electrons, and the two across it 0.92 each on average. These counts move charge from anions to cations, so they compare only between sites with like neighbours, and to about 0.03 electron. In our tests an imbalance of under 0.2 electron followed the gradient poorly.", "At Ta1, Ta2, Ta3, Fe1, Fe2, Fe3 and Fe4, a coarser mesh of k-points may change the gradient by up to a quarter, or by 0.04 × 10²¹ V/m² where it is small."]}, "run_times": {"this_property": ["r²SCAN single point with electric field gradients, 2 runs (12 atoms, spin-polarised): 48 s (700 k-points) and 89 s (1,352 k-points) on 16 vCPUs (AMD EPYC).", "r²SCAN single point (12 atoms, 800 k-points, spin-polarised): 68 s on 16 vCPUs (AMD EPYC).", "Together these used 55 vCPU-minutes."]}}